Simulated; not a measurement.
{"formula": "Sc3Hf", "space_group": "Imm2", "property": "magnetic moments under pressure", "method": {"name": "r²SCAN, from cells of slightly less and more volume with the shape and atoms relaxed, at 0 K", "program": "dft", "known_error": "In our tests of r²SCAN on three strongly magnetic metals, the net moment's fall with pressure was within 12% of the measured one in two of them, but three times too small in YFe₂, and in 29 crystals whose d ln m/d ln V was 1 or more, another meta-GGA found no magnetic order in half, and typically differed by a factor of two in the rest."}, "notes": ["The values leave out spin–orbit coupling."], "caution": "The crystal's structure or ground state is in some doubt; see the notes after the results.", "structure": {"cell": {"a": 3.26, "b": 10.323, "c": 5.694}, "sites": [["Sc", "2a", 0, 0, 0], ["Sc", "4d", 0, 0.2454, 0.3288], ["Hf", "2b", 0, 0.5, 0.9959]], "relaxed_in": "r²SCAN", "starting_structure": "a calculated one from the Alexandria database"}, "values": {"log_moment_slope_with_log_volume": 0.74, "hydrostatic_bulk_modulus_GPa": 67.5}, "ground_state": {"method": "r²SCAN", "program": "dft", "energy_above_hull_meV_per_atom": 38, "magnetic_order": "ferromagnetic"}, "notes_on_the_results": {"notes": ["With 2% less and more volume (steps of 0.02 in ln V), and the shape and atoms relaxed, in the same magnetic order, the pressure changes by +1.39 and −1.31 GPa, which is a bulk modulus of 67.5 GPa. Each 1% of volume changes a by 0.30%, b by 0.40% and c by 0.30%.", "The integral of the spin density's size, which is 0.35 μB per atom, changes by −1.50% when squeezed and by +1.47% when stretched, so d ln m/d ln V is 0.74. The net moment changes by −0.020 and +0.020 μB per formula unit.", "The remaining notes are on the crystal's structure and ground state.", "DFT often gives a metal weak moments that the real one lacks, so this one's may not be real."]}, "run_times": {"this_property": ["r²SCAN relaxation in a fixed cell, 6 runs (4 atoms, 2,304 k-points, spin-polarised): from 36 s (1 step) to 93 s (4 steps) on 16 vCPUs, summing to 6.1 min."]}}